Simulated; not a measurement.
{"formula": "CoNiPt6", "space_group": "P4/mmm", "property": "plasma frequency and Fermi velocity", "method": {"name": "r²SCAN", "program": "The DFT code and BoltzTraP2 26.3.1", "known_error": "In our tests on 28 metals, its plasma frequencies missed the measured ones by 13% in the median and were mostly too high, most of all in the magnets Fe and FeSn, at 1.7 and 2.6 times the measured."}, "notes": ["BoltzTraP2 interpolated the bands from 7500 irreducible k-points. The sums over the Fermi surface are at 300 K, without spin–orbit coupling. The plasma frequency is Drude's, unscreened. All electrons are taken to have one mean free path λ, which isn't calculated. Correlations that make electrons heavier are left out.", "These are the figures of the magnetic order that is given, and can change much with that order.", "The remaining notes are on the crystal's structure and ground state.", "r²SCAN puts the magnetic metals Cr, Fe and Co too low in energy beside many of their compounds, so one that has been made can seem unstable, most of all where that element is among its competing phases.", "r²SCAN can give a metal moments that are too large, or that the real one lacks, and can choose the wrong order."], "values": {"plasma_frequency_eV": 5.88, "rms_fermi_velocity_1e5_m_per_s": 4.05, "resistivity_times_mean_free_path_1e-16_ohm_m2": 6.86, "lowest_plasma_frequency_eV": 5.73, "highest_plasma_frequency_eV": 5.96, "resistivity_times_mean_free_path_along_best_axis_1e-16_ohm_m2": 6.62, "resistivity_times_mean_free_path_along_worst_axis_1e-16_ohm_m2": 7.4, "spin_polarisation_of_current_percent": 25}, "structure": {"cell": {"a": 3.858, "c": 7.723}, "sites": [["Co", "1a", 0, 0, 0], ["Ni", "1b", 0, 0, 0.5], ["Pt", "1c", 0.5, 0.5, 0], ["Pt", "1d", 0.5, 0.5, 0.5], ["Pt", "4i", 0, 0.5, 0.2499]], "relaxed_in": "r²SCAN", "starting_structure": "a calculated one from the Alexandria database"}, "ground_state": {"method": "r²SCAN", "program": "dft", "energy_above_hull_meV_per_atom": 7, "magnetic_order": "ferromagnetic"}, "notes_on_the_results": {"notes": ["The plasma frequency is 5.96 eV in the ab plane and 5.73 along c, with a root mean square of 5.88.", "The resistivity times λ is 6.62 × 10⁻¹⁶ Ω m² in the ab plane and 7.40 along c, with a harmonic mean of 6.86.", "The mean plasma frequency is 4.65 eV for the majority spin and 3.61 eV for the minority spin, which add in squares. In these sums the two spins have 0.41 and 0.75 states per eV and atom, with root-mean-square velocities of 5.39 and 3.09 × 10⁵ m/s. With one relaxation time, the current's spin polarisation is 25%, in favour of the majority spin."]}, "run_times": {"this_property": ["r²SCAN single point with band energies, 33 runs (8 atoms, 1,024 k-points, spin-polarised): from 18 s (bands at 72 k-points) to 34 s (bands at 405 k-points) on 16 vCPUs, summing to 15 min.", "BoltzTraP2, band interpolation and Boltzmann transport, 5 runs (8 atoms): from 12 s (19 bands, 72 irreducible k-points) to 1.8 min (19 bands, 2,754 irreducible k-points) on 4 vCPUs (AMD EPYC), summing to 3.3 min.", "BoltzTraP2, band interpolation and Boltzmann transport (8 atoms, 19 bands, 7,500 irreducible k-points): 6.7 min on 32 vCPUs (AMD EPYC).", "Together these used 7.8 vCPU-hours."]}}